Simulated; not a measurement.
{"formula": "Ga2O3", "space_group": "R-3c", "property": "a dopant's or impurity's charge states, levels and formation energy", "of": {"defect": "Au on Ga's site"}, "series": ["Guests on Ga's site in Ga2O3 (R-3c)", "Au on Ga's site in different crystals"], "results": {"r²SCAN": {"method": {"name": "r²SCAN supercell at one k-point, searched from several starting structures in PBEsol, corrected for its size, and set against HSE06's band edges, with the energies of the states that are stable or nearly so from a larger supercell of 190 atoms", "program": "VASP 6.6.1 for the supercells and the alignment of the band edges, and our DFT code for the host's permittivities, gap in HSE06 and competing phases, with our own scripts for the search, the relaxations and the size correction", "known_error": "As it's run here, against 33 measured levels of 4d and 5d metals on a site (21 in Si or Ge), this method was 0.18 eV off on average, or 14% of the gap (35% at worst), and mostly too high, where guessing mid-gap is 26% off. Any that it didn't find in the gap (5) count as at its edge. That passed our mark. The tests of the method as it's run here weren't blind: the calculation, and our rules for which values count, were refined after results on those cases had been seen, though nothing was fitted to them. Formation energies were checked only for 8 interstitial 3d metals in Si, and were 0.43 eV (16%) from measured ones on average, and mostly too low.", "formation_energies": "They are VASP's, all lowered by 0.09 eV, which is our DFT code's difference from it on single points at a charge of +1, each with its own elements. That is because VASP's PAW files here are lighter."}, "values": {"host_band_gap_in_HSE06_eV": 4.64, "stable_charges": [2, 1, 0, -1, -2], "transition_levels": [{"charges": "+2/+1", "above_valence_band_eV": 1.99, "below_conduction_band_eV": 2.65}, {"charges": "+1/0", "above_valence_band_eV": 2.46, "below_conduction_band_eV": 2.17}, {"charges": "0/-1", "above_valence_band_eV": 3.43, "below_conduction_band_eV": 1.21}, {"charges": "-1/-2", "above_valence_band_eV": 3.68, "below_conduction_band_eV": 0.96}], "formation_energy_with_fermi_level_at_valence_band_top_eV": {"+2": -1.0, "+1": 0.99, "0": 3.46, "-1": 6.88, "-2": 10.56}, "formation_energy_with_fermi_level_in_mid_gap_eV": 3.31, "growth_for_these_energies": {"favours_the_defect": "most", "chemical_potentials_from_elements_at_0_K_eV": {"Au": 0.0, "Ga": -3.53}, "in_equilibrium_with": ["elemental Au", "O₂ gas at 1000 K and 1 bar"]}, "unpaired_electrons": {"+2": 0, "+1": 1, "0": 2, "-1": 1, "-2": 0}, "capture_of_a_carrier": {"charge_before": 0, "captures": "hole", "zero_phonon_line_eV": 2.46, "relaxation_energy_eV": 1.02, "mean_phonon_energy_meV": 52, "huang_rhys_factor": 19.7, "classical_barrier_to_nonradiative_capture_eV": 0.51, "emission_peak_if_radiative_eV": 1.44, "emission_width_at_300_K_eV": 0.62}}, "bader_charges": {"method": "Bader's partition of r²SCAN's density in our DFT code, on VASP's structures and spins, in units of e. They are usually much smaller than formal charges.", "by_the_cell's_charge": {"+2": {"guest": 1.71, "atom_that_it_replaces": 2.01, "nearest_neighbours": [{"element": "O", "count": 6, "mean_charge": -1.1, "in_the_perfect_crystal": -1.34}]}, "+1": {"guest": 1.47, "atom_that_it_replaces": 2.01, "nearest_neighbours": [{"element": "O", "count": 6, "mean_charge": -1.16, "in_the_perfect_crystal": -1.34}]}, "0": {"guest": 1.22, "atom_that_it_replaces": 2.01, "nearest_neighbours": [{"element": "O", "count": 6, "mean_charge": -1.22, "in_the_perfect_crystal": -1.34}]}, "−1": {"guest": 0.89, "atom_that_it_replaces": 2.01, "nearest_neighbours": [{"element": "O", "count": 6, "mean_charge": -1.27, "in_the_perfect_crystal": -1.34}]}, "−2": {"guest": 0.44, "atom_that_it_replaces": 2.01, "nearest_neighbours": [{"element": "O", "count": 3, "mean_charge": -1.28, "in_the_perfect_crystal": -1.34}]}}}, "second_code": {"method": "Our DFT code repeated the stable states in r²SCAN as single points on VASP's structures and spins, with its own PAW files and its own energies of the elements. It then searched each for a lower electronic state, with the spin free and the atoms held. The structures, the band edges, any change in a larger supercell and any hydrogen-like estimate are taken from the first calculation, so those aren't checked.", "levels_above_valence_band": {"(+2/+1)": {"VASP_eV": 1.99, "dft_eV": 2.04, "difference_as_percent_of_the_gap": 1.2}, "(+1/0)": {"VASP_eV": 2.46, "dft_eV": 2.49, "difference_as_percent_of_the_gap": 0.6}, "(0/−1)": {"VASP_eV": 3.43, "dft_eV": 3.41, "difference_as_percent_of_the_gap": -0.4}, "(−1/−2)": {"VASP_eV": 3.68, "dft_eV": 3.65, "difference_as_percent_of_the_gap": -0.6}}, "formation_energy_from_the_elements_in_mid_gap": {"VASP_eV": 6.92, "dft_eV": 6.84, "difference_as_percent": -1.2}, "search_by_charge": {"+2": "It found no state more than 0.05 eV lower.", "+1": "It found no state more than 0.05 eV lower.", "0": "It found no state more than 0.05 eV lower.", "−1": "It found no state more than 0.05 eV lower.", "−2": "It found no state more than 0.05 eV lower."}}, "g0w0": {"method": "Our DFT code ran G₀W₀ from r²SCAN, without spin–orbit coupling, on the host's own cell, with a k-mesh of 3×3×3, and on the defect's closed shells, with the supercell's 80 sites and one k-point. A closed shell's quasiparticle gives the level with the atoms held, and our own code corrects that for the cell's size, taking its charge as a point. VASP's energy of the relaxation that follows is added where an electron leaves, and subtracted where one arrives. A level that takes several electrons at once is the mean of its steps. These levels weren't converged in the cell's size or checked against measurements, and a d or f level can depend strongly on the functional from which G₀W₀ starts.", "host's_gap_eV": 5.32, "levels": {"(+2/+1)": {"r²SCAN's_level_as_percent_of_HSE06's_gap": 43, "G₀W₀'s_level_above_its_valence_band_eV": 2.01, "as_percent_of_its_gap": 38, "steps": [{"from_charge": 2, "to_charge": 1, "G₀W₀'s_level_with_the_atoms_held_eV": 3.18, "r²SCAN's_relaxation_energy_eV": 1.16}]}, "(−1/−2)": {"r²SCAN's_level_as_percent_of_HSE06's_gap": 79, "G₀W₀'s_level_above_its_valence_band_eV": 3.76, "as_percent_of_its_gap": 71, "steps": [{"from_charge": -2, "to_charge": -1, "G₀W₀'s_level_with_the_atoms_held_eV": 2.67, "r²SCAN's_relaxation_energy_eV": 1.25, "change_in_a_larger_supercell_eV": -0.16}]}}}}, "HSE06": {"method": {"name": "HSE06 supercell at one k-point, with the atoms relaxed from where r²SCAN left them after a search in PBEsol, and corrected for its size, with r²SCAN's changes of energy in a larger supercell of 190 atoms", "program": "Our DFT code, after the semilocal runs in VASP 6.6.1, with our own scripts for the search, the relaxations and the size correction", "known_error": "As it's run here, against 33 measured levels of 4d and 5d metals on a site (21 in Si or Ge), this method was 0.12 eV off on average, or 10% of the gap (32% at worst), and mostly too high, where guessing mid-gap is 26% off. Any that it didn't find in the gap (6) count as at its edge. That passed our mark. The tests of the method as it's run here weren't blind: the calculation, and our rules for which values count, were refined after results on those cases had been seen, though nothing was fitted to them."}, "values": {"host_band_gap_eV": 4.64, "stable_charges": [2, 1, 0, -1, -2], "transition_levels": [{"charges": "+2/+1", "above_valence_band_eV": 1.89, "below_conduction_band_eV": 2.75}, {"charges": "+1/0", "above_valence_band_eV": 2.33, "below_conduction_band_eV": 2.31}, {"charges": "0/-1", "above_valence_band_eV": 3.18, "below_conduction_band_eV": 1.46}, {"charges": "-1/-2", "above_valence_band_eV": 3.52, "below_conduction_band_eV": 1.11}], "capture_of_a_carrier": {"charge_before": 0, "captures": "hole", "zero_phonon_line_eV": 2.33, "relaxation_energy_eV": 1.18, "mean_phonon_energy_meV": 54, "huang_rhys_factor": 21.7, "classical_barrier_to_nonradiative_capture_eV": 0.28, "emission_peak_if_radiative_eV": 1.15, "emission_width_at_300_K_eV": 0.68}}}, "DD-RSH-CAM": {"method": {"name": "DD-RSH-CAM supercell at one k-point, with the atoms relaxed from where r²SCAN left them after a search in PBEsol, and corrected for its size, with r²SCAN's changes of energy in a larger supercell of 190 atoms", "program": "Our DFT code, after the semilocal runs in VASP 6.6.1, with our own scripts for the search, the relaxations and the size correction", "known_error": "As it's run here, against 31 measured levels of 4d and 5d metals on a site (21 in Si or Ge), this method was 0.17 eV off on average, or 13% of the gap (32% at worst), and mostly too high, where guessing mid-gap is 25% off. Any that it didn't find in the gap (6) count as at its edge. That passed our mark. It gave no value for 2 more. The tests of the method as it's run here weren't blind: the calculation, and our rules for which values count, were refined after results on those cases had been seen, though nothing was fitted to them."}, "values": {"host_band_gap_eV": 5.89, "stable_charges": [2, 1, 0, -1, -2], "transition_levels": [{"charges": "+2/+1", "above_valence_band_eV": 2.5, "below_conduction_band_eV": 3.4}, {"charges": "+1/0", "above_valence_band_eV": 2.86, "below_conduction_band_eV": 3.03}, {"charges": "0/-1", "above_valence_band_eV": 3.91, "below_conduction_band_eV": 1.98}, {"charges": "-1/-2", "above_valence_band_eV": 4.31, "below_conduction_band_eV": 1.58}], "capture_of_a_carrier": {"charge_before": 1, "captures": "electron", "zero_phonon_line_eV": 3.03, "relaxation_energy_eV": 1.52, "mean_phonon_energy_meV": 79, "huang_rhys_factor": 19.3, "classical_barrier_to_nonradiative_capture_eV": 0.38, "emission_peak_if_radiative_eV": 1.51, "emission_width_at_300_K_eV": 0.85}}}}, "agreement": "The functionals r²SCAN, HSE06 and DD-RSH-CAM agree that this defect can turn positive (a donor level) or negative (an acceptor level), and that it is stable at a charge of +2, +1, 0, −1 and −2. A level counts here however deep it is, and needn't dope the crystal. Of the levels that can be compared, (0/−1) differs most: r²SCAN, HSE06 and DD-RSH-CAM put it 74%, 69% and 66% of the way up their gaps, and differ by 8% of the gap. These results aren't independent: the hybrids start from r²SCAN's structures and spins, or from each other's, and try no other charge, and r²SCAN takes HSE06's band edges.", "formation_energy_from_the_elements_in_mid_gap": {"about": "The guest comes from its element at 0 K, and any atom that it replaces returns to its own, so no compound limits their chemical potentials. The Fermi level is in the middle of HSE06's gap, and each method has its own lowest charge there. The elements have r²SCAN's structures and magnetic orders in each method, but for weak moments and moves worth under 0.05 eV, and any change that r²SCAN found in a larger supercell is added in each. Unless it's noted otherwise, the r²SCAN and rev-vdW-DF2 values are VASP's, shifted by our DFT code's difference from it on single points in r²SCAN. The HSE06 value comes from the same code and supercells as its levels, with no dispersion forces. The rev-vdW-DF2 value comes from single points in VASP on r²SCAN's structures and spins, at each charge within 0.5 eV of the lowest in r²SCAN. HSE06's and rev-vdW-DF2's formation energies haven't been checked against measurements.", "r²SCAN": {"program": "VASP, shifted towards our DFT code", "charge": 1, "energy_eV": 6.84}, "HSE06": {"program": "our DFT code", "charge": 1, "energy_eV": 7.27, "by_charge_with_fermi_level_at_valence_band_top_eV": {"+2": 3.06, "+1": 4.95, "0": 7.28, "−1": 10.46, "−2": 13.98}}, "rev-vdW-DF2": {"program": "VASP, shifted towards our DFT code", "charge": 1, "energy_eV": 6.53}, "agreement": {"on_the_sign": "they agree", "spread_eV": 0.74, "spread_as_percent_of_the_mean_size": 11}}, "explaining_quantities": {"about": "These are for the first supercell, and the charges that came out stable, except those whose energy is only an estimate. Each functional relaxes from the last one's structure, and stops once it's predicted to gain under 8 meV more (16 in r²SCAN, after its first step), so distances may be a few hundredths of an Å off its own minimum, or still the last one's. One k-point can split bonds that should be equal, by as much as 6% for a soft centre in a narrow gap, and so a splitting of that size doesn't show a real distortion. A guest's move off its site may be false too. Orbitals are Kohn–Sham ones at the supercell's one k-point, which misses the band edges, and count from that functional's own valence-band top with no correction for the cell's charge, so they aren't transition levels. The nearest atoms needn't all be bonded.", "host_band_edges_on_r²SCAN's_structure_with_the_mean_potentials_aligned": {"r²SCAN": {"valence_band_top_eV": 0.0, "conduction_band_bottom_eV": 3.54}, "HSE06": {"valence_band_top_eV": -0.8, "conduction_band_bottom_eV": 3.83}}, "host_static_permittivity_in_r²SCAN_principal_values": [12.3, 12.3, 18.1], "r²SCAN": {"moments_and_shares": "within VASP's atomic spheres", "nearest_atoms_of_the_replaced_atom_Å": {"O": [1.93, 1.93, 1.93, 2.07, 2.07, 2.07]}, "by_charge": {"+2": {"nearest_atoms_Å": {"O": [2.0, 2.0, 2.0, 2.01, 2.01, 2.01]}, "guest_off_its_site_Å": 0.17, "largest_move_of_a_host_atom_Å": 0.2, "the_cell's_moment_μB": 0, "highest_filled_orbital": {"eV": -0.16, "percent_on_the_guest": 1}, "lowest_empty_orbital": {"eV": 1.96, "percent_on_the_guest": 42}}, "+1": {"nearest_atoms_Å": {"O": [2.02, 2.02, 2.03, 2.04, 2.16, 2.2]}, "guest_off_its_site_Å": 0.1, "largest_move_of_a_host_atom_Å": 0.21, "the_cell's_moment_μB": 1, "moment_on_the_guest_μB": 0.39, "highest_filled_orbital": {"eV": 1.26, "percent_on_the_guest": 40}, "lowest_empty_orbital": {"eV": 2.18, "percent_on_the_guest": 45}}, "0": {"nearest_atoms_Å": {"O": [2.11, 2.11, 2.11, 2.2, 2.2, 2.2]}, "guest_off_its_site_Å": 0.0, "largest_move_of_a_host_atom_Å": 0.19, "the_cell's_moment_μB": 2, "moment_on_the_guest_μB": 0.91, "highest_filled_orbital": {"eV": 1.52, "percent_on_the_guest": 42}, "lowest_empty_orbital": {"eV": 2.78, "percent_on_the_guest": 52}}, "-1": {"nearest_atoms_Å": {"O": [2.09, 2.1, 2.2, 2.31, 2.36, 2.5]}, "guest_off_its_site_Å": 0.22, "largest_move_of_a_host_atom_Å": 0.38, "the_cell's_moment_μB": 1, "moment_on_the_guest_μB": 0.53, "highest_filled_orbital": {"eV": 2.26, "percent_on_the_guest": 55}, "lowest_empty_orbital": {"eV": 2.94, "percent_on_the_guest": 59}}, "-2": {"nearest_atoms_Å": {"O": [2.13, 2.13, 2.14, 2.76, 2.78, 2.78]}, "guest_off_its_site_Å": 0.72, "largest_move_of_a_host_atom_Å": 0.39, "the_cell's_moment_μB": 0, "highest_filled_orbital": {"eV": 2.41, "percent_on_the_guest": 66}, "lowest_empty_orbital": {"eV": 4.83, "percent_on_the_guest": 2}}}}, "HSE06": {"moments_and_shares": "Hirshfeld's and Voronoi's, in our DFT code", "nearest_atoms_of_the_replaced_atom_Å": {"O": [1.93, 1.93, 1.93, 2.07, 2.07, 2.07]}, "by_charge": {"+2": {"nearest_atoms_Å": {"O": [1.99, 1.98, 1.98, 1.99, 1.99, 1.99]}, "guest_off_its_site_Å": 0.16, "largest_move_of_a_host_atom_Å": 0.22, "the_cell's_moment_μB": 0, "highest_filled_orbital": {"eV": -0.18, "percent_on_the_guest": 0}, "lowest_empty_orbital": {"eV": 3.33, "percent_on_the_guest": 38}}, "+1": {"nearest_atoms_Å": {"O": [1.99, 2.0, 2.0, 2.01, 2.15, 2.18]}, "guest_off_its_site_Å": 0.11, "largest_move_of_a_host_atom_Å": 0.2, "the_cell's_moment_μB": 1, "moment_on_the_guest_μB": 0.4, "highest_filled_orbital": {"eV": 1.28, "percent_on_the_guest": 33}, "lowest_empty_orbital": {"eV": 3.52, "percent_on_the_guest": 40}}, "0": {"nearest_atoms_Å": {"O": [2.08, 2.08, 2.09, 2.18, 2.18, 2.18]}, "guest_off_its_site_Å": 0.0, "largest_move_of_a_host_atom_Å": 0.16, "the_cell's_moment_μB": 2, "moment_on_the_guest_μB": 0.96, "highest_filled_orbital": {"eV": 1.54, "percent_on_the_guest": 36}, "lowest_empty_orbital": {"eV": 4.11, "percent_on_the_guest": 48}}, "-1": {"nearest_atoms_Å": {"O": [2.08, 2.08, 2.2, 2.28, 2.32, 2.48]}, "guest_off_its_site_Å": 0.19, "largest_move_of_a_host_atom_Å": 0.36, "the_cell's_moment_μB": 1, "moment_on_the_guest_μB": 0.57, "highest_filled_orbital": {"eV": 2.23, "percent_on_the_guest": 46}, "lowest_empty_orbital": {"eV": 4.4, "percent_on_the_guest": 56}}, "-2": {"nearest_atoms_Å": {"O": [2.11, 2.12, 2.12, 2.75, 2.76, 2.76]}, "guest_off_its_site_Å": 0.69, "largest_move_of_a_host_atom_Å": 0.37, "the_cell's_moment_μB": 0, "highest_filled_orbital": {"eV": 2.44, "percent_on_the_guest": 57}, "lowest_empty_orbital": {"eV": 5.95, "percent_on_the_guest": 2}}}}, "DD-RSH-CAM": {"moments_and_shares": "Hirshfeld's and Voronoi's, in our DFT code", "nearest_atoms_of_the_replaced_atom_Å": {"O": [1.93, 1.93, 1.93, 2.07, 2.07, 2.07]}, "by_charge": {"+2": {"nearest_atoms_Å": {"O": [1.97, 1.97, 1.97, 1.97, 1.97, 1.97]}, "guest_off_its_site_Å": 0.16, "largest_move_of_a_host_atom_Å": 0.23, "the_cell's_moment_μB": 0, "highest_filled_orbital": {"eV": -0.2, "percent_on_the_guest": 0}, "lowest_empty_orbital": {"eV": 4.83, "percent_on_the_guest": 38}}, "+1": {"nearest_atoms_Å": {"O": [1.99, 1.99, 1.99, 1.99, 2.16, 2.18]}, "guest_off_its_site_Å": 0.11, "largest_move_of_a_host_atom_Å": 0.2, "the_cell's_moment_μB": 1, "moment_on_the_guest_μB": 0.4, "highest_filled_orbital": {"eV": 1.12, "percent_on_the_guest": 31}, "lowest_empty_orbital": {"eV": 4.97, "percent_on_the_guest": 40}}, "0": {"nearest_atoms_Å": {"O": [2.1, 2.1, 2.1, 2.17, 2.17, 2.17]}, "guest_off_its_site_Å": 0.01, "largest_move_of_a_host_atom_Å": 0.17, "the_cell's_moment_μB": 2, "moment_on_the_guest_μB": 0.97, "highest_filled_orbital": {"eV": 1.29, "percent_on_the_guest": 32}, "lowest_empty_orbital": {"eV": 5.62, "percent_on_the_guest": 48}}, "-1": {"nearest_atoms_Å": {"O": [2.08, 2.08, 2.22, 2.27, 2.3, 2.46]}, "guest_off_its_site_Å": 0.17, "largest_move_of_a_host_atom_Å": 0.36, "the_cell's_moment_μB": 1, "moment_on_the_guest_μB": 0.59, "highest_filled_orbital": {"eV": 2.19, "percent_on_the_guest": 43}, "lowest_empty_orbital": {"eV": 5.99, "percent_on_the_guest": 58}}, "-2": {"nearest_atoms_Å": {"O": [2.13, 2.13, 2.13, 2.74, 2.75, 2.75]}, "guest_off_its_site_Å": 0.67, "largest_move_of_a_host_atom_Å": 0.38, "the_cell's_moment_μB": 0, "highest_filled_orbital": {"eV": 2.41, "percent_on_the_guest": 56}, "lowest_empty_orbital": {"eV": 7.27, "percent_on_the_guest": 2}}}}}, "structure": {"host": {"relaxed_in": "r²SCAN", "relaxed_by": "our DFT code", "cell": {"a": 4.986, "c": 13.444}, "sites": [["Ga", "12c", 0, 0, 0.1446], ["O", "18e", 0.3036, 0, 0.25]], "starting_structure": "a measured one from the Crystallography Open Database"}, "defect_in_r²SCAN": {"supercell_vectors_Å": [[-4.986, -8.635, 0.0], [-9.971, 0.0, 0.0], [-4.986, -2.878, -8.962]], "the_16_nearest_atoms_from_the_guest_by_charge_Å": {"+2": [["O", 1.53, 0.05, 1.29], ["O", -0.73, -1.35, 1.28], ["O", -0.81, 1.32, 1.28], ["O", 0.79, -1.57, -0.97], ["O", -1.75, 0.11, -0.98], ["O", 0.97, 1.47, -0.97], ["Ga", 0.0, 0.0, 2.86], ["Ga", 0.01, -2.98, 0.41], ["Ga", 2.57, 1.5, 0.41], ["Ga", -2.59, 1.48, 0.41], ["O", 3.24, 0.15, -0.99], ["O", -1.49, -2.88, -0.99], ["O", -1.75, 2.73, -0.99], ["Ga", 2.53, -1.43, -1.85], ["Ga", -2.51, -1.48, -1.85], ["Ga", -0.03, 2.91, -1.85]], "+1": [["O", 0.8, -1.6, -0.93], ["O", 0.99, 1.49, -0.93], ["O", -0.73, -1.35, 1.33], ["O", -0.8, 1.33, 1.32], ["O", -1.93, 0.15, -0.96], ["O", 1.62, 0.07, 1.48], ["Ga", 0.03, 0.01, 2.84], ["Ga", 2.54, 1.47, 0.51], ["Ga", 0.01, -2.95, 0.48], ["Ga", -2.58, 1.47, 0.46], ["O", 3.22, 0.14, -0.91], ["O", -1.51, -2.87, -0.92], ["O", -1.75, 2.75, -0.93], ["Ga", 2.53, -1.43, -1.78], ["Ga", -0.04, 2.91, -1.78], ["Ga", -2.53, -1.46, -1.77]], "0": [["O", 0.84, -1.73, -0.86], ["O", -1.92, 0.14, -0.87], ["O", 1.08, 1.59, -0.87], ["O", 1.6, 0.05, 1.51], ["O", -0.76, -1.41, 1.51], ["O", -0.84, 1.36, 1.52], ["Ga", 0.0, 0.0, 2.86], ["Ga", -2.53, 1.46, 0.59], ["Ga", 0.01, -2.92, 0.59], ["Ga", 2.53, 1.47, 0.59], ["O", -1.51, -2.87, -0.82], ["O", 3.24, 0.13, -0.82], ["O", -1.73, 2.75, -0.82], ["Ga", 2.53, -1.45, -1.67], ["Ga", -2.52, -1.47, -1.67], ["Ga", -0.01, 2.92, -1.67]], "-1": [["O", 1.13, 1.63, -0.66], ["O", 0.91, -1.78, -0.65], ["O", -2.1, 0.18, -0.64], ["O", -0.75, -1.38, 1.69], ["O", -0.82, 1.39, 1.72], ["O", 1.68, 0.09, 1.85], ["Ga", 0.04, 0.03, 2.96], ["Ga", 0.03, -2.88, 0.81], ["Ga", 2.5, 1.45, 0.83], ["Ga", -2.5, 1.45, 0.81], ["Ga", -2.52, -1.44, -1.44], ["Ga", -0.01, 2.93, -1.45], ["Ga", 2.56, -1.43, -1.46], ["O", -1.5, -2.85, -0.6], ["O", -0.97, -1.41, -2.81], ["O", 3.26, 0.15, -0.6]], "-2": [["O", 1.19, 1.76, -0.12], ["O", -2.12, 0.13, -0.12], ["O", 0.94, -1.92, -0.12], ["O", -0.83, 1.38, 2.25], ["O", 1.62, 0.01, 2.25], ["O", -0.79, -1.43, 2.25], ["O", -0.78, 1.58, -2.34], ["O", 1.77, -0.13, -2.34], ["O", -0.99, -1.48, -2.34], ["Ga", -0.02, 2.91, -0.94], ["Ga", 2.54, -1.46, -0.93], ["Ga", -2.53, -1.49, -0.94], ["Ga", 0.0, -0.01, -3.11], ["Ga", -2.45, 1.4, 1.33], ["Ga", 2.45, 1.41, 1.33], ["Ga", 0.0, -2.84, 1.33]]}}}, "notes": {"on all the methods": ["Charges from +2 to −2 were calculated, in a supercell of 80 atoms whose images lie 10.0 Å apart. There, at one mean-value k-point, away from Γ, VASP relaxed 48 defect structures with PBEsol, and then, with r²SCAN, the best at each charge that the defect held. A relaxation stops, often at its first step in the second functional, once it is predicted to gain under 4 meV more in the first or 8 meV in the second (16 after its first step), and that gain is counted. One that runs out of steps may have up to 50 meV left. The size correction (after Kumagai and Oba) uses a static permittivity of 12.3 to 18.1 by axis. Of the structures in PBEsol, 20 began from random distortions, at charges of +2, +1, 0, −1 and −2. Where PBEsol left other forms near the best there, the lowest few were relaxed in r²SCAN too. Last, three in PBEsol began from the best structure of a nearby charge. That stage found no clearly lower state that is counted.", "An electron that might trap itself beside it wasn't sought.", "Only the nearest neighbours are listed, so longer bonds may be left out.", "Every value leaves out spin–orbit coupling, which in r²SCAN hardly changes the host's gap. It is strong in the 5d shell of Au, so any level or spin that involves that shell is less sure.", "The host was relaxed with its symmetry kept. On a coarser k-mesh that both codes took, VASP's gap with the supercell's PAW files differs from our DFT code's in HSE06 by −0.019 eV (−0.4%), and in DD-RSH-CAM by −0.041 eV (−0.7%). The conduction-band bottom is set by our DFT code's gap, so depths below it from VASP's cells would change by as much against VASP's own.", "DD-RSH-CAM's share of exact exchange comes from the electronic permittivity in r²SCAN, and wasn't made self-consistent. Fitted to the screening in the random-phase approximation on r²SCAN's bands, its inverse range is 1.53 Å⁻¹.", "The search can still miss a lower structure. In 91 settled defects of a random sample, twelve further random starting structures at each charge that they held lowered the least energy at some Fermi level by over 0.1 eV in 11, in r²SCAN's first supercell. The median of those falls was 0.4 eV (17% of the gap), and the largest 1.9 eV. Counting unstable charges too, 27 of 424 states fell by over 0.1 eV. This record's values include no such further random structures.", "To scale any error here, 0.1 eV is 2.2% of this crystal's gap in HSE06. The tests and other runs of ours that the methods' notes cite mostly used earlier builds of the programs."], "on r²SCAN": ["Aligned by the mean electrostatic potential, HSE06's valence-band top lies 0.80 eV below r²SCAN's, and its conduction-band bottom 0.29 eV above r²SCAN's, whose gap is 3.54 eV with the supercell's settings. Unless it is said below, a deep level stays put while those edges move, so its depth changes by that edge's shift.", "With r²SCAN, VASP also relaxed the states that are stable or nearly so in a larger supercell, of 190 atoms whose images lie 13.3 Å apart, and corrected them likewise. That changed their energies by +0.01 eV at +2, 0.00 eV at +1, −0.03 eV at 0, −0.10 eV at −1 and −0.26 eV at −2. The results include those changes, while the structures and the relaxation that follows a capture are the first cell's. Any other charge takes the change of the nearest one that was repeated. Counting from the valence-band top, the first cell alone gave (+2/+1) at 1.99 eV; (+1/0) at 2.50 eV; (0/−1) at 3.49 eV; (−1/−2) at 3.84 eV. A still larger cell might move (−1/−2) by up to as much again, either way.", "At a charge of 0, with two unpaired electrons and 46% of the atoms' spin on one Au, it has 6 O at 2.11 to 2.20 Å, where Ga had 6 O at 1.93 to 2.07 Å. At a charge of −1, with one unpaired electron and 52% of the atoms' spin on one Au, it has 6 O at 2.09 to 2.50 Å, where Ga had 6 O at 1.93 to 2.07 Å. At a charge of +1, with one unpaired electron and 82% of the atoms' spin on one Au and two O, it has 6 O at 2.02 to 2.20 Å, where Ga had 6 O at 1.93 to 2.07 Å. At a charge of +2, it has 6 O at 2.01 Å, where Ga had 6 O at 1.93 to 2.07 Å. At a charge of −2, it has 3 O at 2.13 Å, where Ga had 6 O at 1.93 to 2.07 Å (of which 3 O are now 2.77 Å away), and lies 0.7 Å off the site.", "At a charge of 0 the defect can capture a hole from the valence-band top, which frees 2.46 eV. The atoms then move, by 2.2 amu^½ Å in mass-weighted distance, and give 1.02 eV to phonons, so the emission peaks at 1.44 eV. Of that relaxation, 0.34 eV is the correction for the cell's size, mostly for the ions' polarisation beyond it. The motion and its forces are only those within the cell. By the forces that set off that motion, the phonons' mean energy is 52 meV, and so the Huang–Rhys factor is 20. That makes the band 0.54 eV wide at half its height in the cold, and 0.62 eV at 300 K. The two states' parabolas cross 0.51 eV up, which is the classical barrier to capture without light. Any error in HSE06's gap passes into these energies. Stiff modes rule the phonons' mean energy, so the Huang–Rhys factor is a lower bound. This isn't the light of a transition within Au's own d or f shells, which wasn't calculated. The hole is taken from its band's edge, though by this method it first traps itself in this crystal, by 0.56 eV, which would lower the zero-phonon line by as much. In our tests of an earlier version of this method in GaN, emission peaks were 0.15 to 0.9 eV too low, or 4 to 26% of its gap.", "At a charge of +2 at least one starting structure didn't settle, or moved atoms too far out for this cell, and is left out. Where Au has a partly filled d or f shell, its levels are less sure, since r²SCAN misplaces such a shell.", "O₂ is taken as no richer than at 1000 K and 1 bar, and all else is at 0 K. With the Fermi level less than 0.50 eV above the valence-band top its energy is below zero, so it would form until it had pushed the Fermi level back.", "HSE06 often makes so wide a gap too narrow, by a few tenths of an eV or, in the widest, by over 2 eV, so levels may lie further from one edge or both than is given, and one just inside the true gap may be missed. The edges' error also passes into the formation energies of charged states, and of those with a shallow or localised carrier.", "The chemical potentials rest on energies at 0 K in r²SCAN, by our DFT code, of the elements, the host and any competing phases, each relaxed within its symmetry and searched for lower magnetic states in small cells. Those phases were picked from lists of known and predicted crystals by earlier calculations and learned potentials' estimates, so one may have been missed. Unmeasured cells that seem to be only the host with a little of the guest weren't counted."], "on HSE06": ["Our DFT code then relaxed the perfect cell and five of the defect's structures in HSE06, on the same lattice. The perfect cell's atoms hardly moved. The valence-band top and the gap of 4.64 eV are HSE06's by our DFT code for the crystal's own cell, whose atoms were relaxed likewise, but on a k-mesh and with its symmetry kept. That hardly changed the gap.", "At each structure's end our DFT code searched for a lower electronic state, with the net spin free. The atoms were held in that search, so it can miss a state that is lower only once they have moved. For the states that count it found none more than 0.03 eV lower.", "With r²SCAN, VASP also relaxed the states that are stable or nearly so in a larger supercell, of 190 atoms whose images lie 13.3 Å apart, and corrected them likewise. That changed their energies by +0.01 eV at +2, 0.00 eV at +1, −0.03 eV at 0, −0.10 eV at −1 and −0.26 eV at −2. HSE06 wasn't run in that cell, and its energies at those charges are given the same changes. A still larger cell might move a level by up to as much again, either way. Any other charge takes the change of the nearest one that was repeated.", "As the Fermi level rises through the gap, the defect's charge goes from +2 to +1, then 0, then −1, then −2. (+2/+1) lies 1.89 eV above the valence-band top and 2.75 eV below the conduction-band bottom. (+1/0) lies 2.33 eV above the valence-band top and 2.31 eV below the conduction-band bottom. (0/−1) lies 3.18 eV above the valence-band top and 1.46 eV below the conduction-band bottom. (−1/−2) lies 3.52 eV above the valence-band top and 1.11 eV below the conduction-band bottom.", "Counting from the valence-band top, the study from r²SCAN's energies, in the same gap, has (+2/+1) at 1.99 eV; (+1/0) at 2.46 eV; (0/−1) at 3.43 eV; (−1/−2) at 3.68 eV.", "At a charge of 0, with two unpaired electrons and 47% of the atoms' spin on one Au, it has 6 O at 2.08 to 2.18 Å, where Ga had 6 O at 1.93 to 2.07 Å. At a charge of +1, with one unpaired electron and 82% of the atoms' spin on one Au and two O, it has 6 O at 1.99 to 2.18 Å, where Ga had 6 O at 1.93 to 2.07 Å. At a charge of −1, with one unpaired electron and 55% of the atoms' spin on one Au, it has 6 O at 2.08 to 2.48 Å, where Ga had 6 O at 1.93 to 2.07 Å. At a charge of +2, it has 6 O at 1.99 Å, where Ga had 6 O at 1.93 to 2.07 Å. At a charge of −2, it has 3 O at 2.12 Å, where Ga had 6 O at 1.93 to 2.07 Å (of which 3 O are now 2.76 Å away), and lies 0.7 Å off the site.", "The defect's own relaxation in HSE06 gained 0.07 eV at +2, 0.04 eV at +1, 0.02 eV at 0, 0.03 eV at −1 and 0.03 eV at −2.", "At a charge of 0 the defect can capture a hole from the valence-band top, which frees 2.33 eV. The atoms then move, by 2.3 amu^½ Å in mass-weighted distance, and give 1.18 eV to phonons, so the emission peaks at 1.15 eV. Of that relaxation, 0.37 eV is the correction for the cell's size, mostly for the ions' polarisation beyond it. The motion and its forces are only those within the cell. By the forces that set off that motion, the phonons' mean energy is 54 meV, and so the Huang–Rhys factor is 22. That makes the band 0.60 eV wide at half its height in the cold, and 0.68 eV at 300 K. The two states' parabolas cross 0.28 eV up, which is the classical barrier to capture without light. Any error in HSE06's gap passes into these energies. Stiff modes rule the phonons' mean energy, so the Huang–Rhys factor is a lower bound. This isn't the light of a transition within Au's own d or f shells, which wasn't calculated. This hybrid's light, as it's calculated here, wasn't checked against measurement.", "At a charge of +2 at least one starting structure didn't settle, or moved atoms too far out for this cell, and is left out. Where Au has a partly filled d or f shell, its levels are less sure, since its starting structures and spins come from semilocal functionals, and a hybrid too can misplace such a shell.", "HSE06 often makes so wide a gap too narrow, by a few tenths of an eV or, in the widest, by over 2 eV, so levels may lie further from one edge or both than is given, and one just inside the true gap may be missed."], "on DD-RSH-CAM": ["Our DFT code then relaxed the perfect cell and five of the defect's structures in DD-RSH-CAM, on the same lattice. The perfect cell's atoms moved by up to 0.01 Å, which gained 0.00 eV, and the defect's structures were given the same moves beforehand. The valence-band top and the gap of 5.89 eV are DD-RSH-CAM's by our DFT code for the crystal's own cell, whose atoms were relaxed likewise, but on a k-mesh and with its symmetry kept. That hardly changed the gap. DD-RSH-CAM's share of exact exchange falls from 100% at short range to 25% at long range, which is the inverse of the crystal's electronic permittivity, and is half way between at 0.3 Å.", "At each structure's end our DFT code searched for a lower electronic state, with the net spin free. The atoms were held in that search, so it can miss a state that is lower only once they have moved. For the states that count it found none more than 0.03 eV lower.", "With r²SCAN, VASP also relaxed the states that are stable or nearly so in a larger supercell, of 190 atoms whose images lie 13.3 Å apart, and corrected them likewise. That changed their energies by +0.01 eV at +2, 0.00 eV at +1, −0.03 eV at 0, −0.10 eV at −1 and −0.26 eV at −2. DD-RSH-CAM wasn't run in that cell, and its energies at those charges are given the same changes. A still larger cell might move a level by up to as much again, either way. Any other charge takes the change of the nearest one that was repeated.", "As the Fermi level rises through the gap, the defect's charge goes from +2 to +1, then 0, then −1, then −2. (+2/+1) lies 2.50 eV above the valence-band top and 3.40 eV below the conduction-band bottom. (+1/0) lies 2.86 eV above the valence-band top and 3.03 eV below the conduction-band bottom. (0/−1) lies 3.91 eV above the valence-band top and 1.98 eV below the conduction-band bottom. (−1/−2) lies 4.31 eV above the valence-band top and 1.58 eV below the conduction-band bottom.", "Counting from the valence-band top, the study from r²SCAN's energies, in HSE06's gap of 4.6 eV, has (+2/+1) at 1.99 eV; (+1/0) at 2.46 eV; (0/−1) at 3.43 eV; (−1/−2) at 3.68 eV. That puts (+2/+1) 2.65 eV, (+1/0) 2.17 eV, (0/−1) 1.21 eV and (−1/−2) 0.96 eV below HSE06's conduction-band bottom.", "At a charge of 0, with two unpaired electrons and 47% of the atoms' spin on one Au, it has 6 O at 2.10 to 2.17 Å, where Ga had 6 O at 1.93 to 2.07 Å. At a charge of +1, with one unpaired electron and 84% of the atoms' spin on one Au and two O, it has 6 O at 1.99 to 2.18 Å, where Ga had 6 O at 1.93 to 2.07 Å. At a charge of −1, with one unpaired electron and 56% of the atoms' spin on one Au, it has 6 O at 2.08 to 2.46 Å, where Ga had 6 O at 1.93 to 2.07 Å. At a charge of +2, it has 6 O at 1.97 Å, where Ga had 6 O at 1.93 to 2.07 Å. At a charge of −2, it has 3 O at 2.13 Å, where Ga had 6 O at 1.93 to 2.07 Å (of which 3 O are now 2.75 Å away), and lies 0.7 Å off the site.", "The defect's own relaxation in DD-RSH-CAM gained 0.12 eV at +2, 0.07 eV at +1, 0.04 eV at 0, 0.05 eV at −1 and 0.06 eV at −2.", "At a charge of +1 the defect can capture an electron from the conduction-band bottom, which frees 3.03 eV. The atoms then move, by 2.3 amu^½ Å in mass-weighted distance, and give 1.52 eV to phonons, so the emission peaks at 1.51 eV. Of that relaxation, 0.38 eV is the correction for the cell's size, mostly for the ions' polarisation beyond it. The motion and its forces are only those within the cell. By the forces that set off that motion, the phonons' mean energy is 79 meV, and so the Huang–Rhys factor is 19. That makes the band 0.81 eV wide at half its height in the cold, and 0.85 eV at 300 K. The two states' parabolas cross 0.38 eV up, which is the classical barrier to capture without light. Any error in DD-RSH-CAM's gap passes into these energies. Stiff modes rule the phonons' mean energy, so the Huang–Rhys factor is a lower bound. This isn't the light of a transition within Au's own d or f shells, which wasn't calculated. This hybrid's light, as it's calculated here, wasn't checked against measurement.", "At a charge of +2 at least one starting structure didn't settle, or moved atoms too far out for this cell, and is left out. Where Au has a partly filled d or f shell, its levels are less sure, since its starting structures and spins come from semilocal functionals, and a hybrid too can misplace such a shell.", "In our tests on oxides of Zn, Cd or main-group metals, DD-RSH-CAM's gap was usually wider than the measured one, in nine of them by 0.7 eV on average. So this gap may be too wide, and levels may lie nearer one edge or both than is given."]}, "run_times": ["HSE06 single point, with a search for lower states, in our DFT code, 2 runs (80 atoms): 212 to 2,484 s each on 8 vCPUs (AMD EPYC, Intel Xeon).", "HSE06 relaxation, with a search for lower states, in our DFT code, 7 runs (80 atoms): 111 to 1,900 s each on 8 vCPUs (AMD EPYC, Intel Xeon).", "HSE06 band edges of the host in our DFT code (10 atoms): 11 s on 16 vCPUs (AMD EPYC).", "HSE06 relaxation of the host's own cell in our DFT code (10 atoms): 19 s on 8 vCPUs (AMD EPYC).", "DD-RSH-CAM single point, with a search for lower states, in our DFT code, 2 runs (80 atoms): 341 to 990 s each on 8 vCPUs (AMD EPYC, Intel Xeon).", "DD-RSH-CAM relaxation, with a search for lower states, in our DFT code, 6 runs (80 atoms): 235 to 3,223 s each on 8 vCPUs (AMD EPYC, Intel Xeon).", "DD-RSH-CAM band edges of the host in our DFT code (10 atoms): 16 s on 16 vCPUs (AMD EPYC).", "DD-RSH-CAM relaxation of the host's own cell in our DFT code (10 atoms): 51 s on 8 vCPUs (AMD EPYC).", "DD-RSH-CAM band edges of the host in our DFT code (10 atoms): 34 s on 8 vCPUs (AMD EPYC).", "HSE06 single point of a reference in our DFT code, 2 runs (1 to 4 atoms): 15 to 37 s each on 8 vCPUs (AMD EPYC).", "r²SCAN single point, with a search for lower states, in our DFT code, 6 runs (80 atoms): 33 to 155 s each on 8 vCPUs (AMD EPYC, Intel Xeon).", "r²SCAN single point of a reference in our DFT code, 2 runs (1 to 4 atoms): 4 to 7 s each on 8 vCPUs (AMD EPYC, Intel Xeon).", "G₀W₀ of the host in our DFT code (10 atoms): 5 s on 16 vCPUs (AMD EPYC).", "G₀W₀ of a doped supercell in our DFT code, 2 runs (80 atoms): 78 to 103 s each on 16 vCPUs (AMD EPYC, Intel Xeon)."]}